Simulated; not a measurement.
{"formula": "SrCa5Zn6", "space_group": "Cmmm", "property": "plasma frequency and Fermi velocity", "method": {"name": "r²SCAN", "program": "The DFT code and BoltzTraP2 26.3.1", "known_error": "In our tests on 28 metals, its plasma frequencies missed the measured ones by 13% in the median and were mostly too high, most of all in the magnets Fe and FeSn, at 1.7 and 2.6 times the measured."}, "notes": ["BoltzTraP2 interpolated the bands from 5941 irreducible k-points. The sums over the Fermi surface are at 300 K, without spin–orbit coupling. The plasma frequency is Drude's, unscreened. All electrons are taken to have one mean free path λ, which isn't calculated. Correlations that make electrons heavier are left out."], "structure": {"cell": {"a": 5.231, "b": 15.701, "c": 7.366}, "sites": [["Sr", "2a", 0, 0, 0], ["Ca", "2d", 0, 0, 0.5], ["Ca", "4i", 0, 0.3323, 0], ["Ca", "4j", 0, 0.3349, 0.5], ["Zn", "4l", 0, 0.5, 0.2619], ["Zn", "8n", 0, 0.1708, 0.2581]], "relaxed_in": "r²SCAN", "starting_structure": "a calculated one from the Alexandria database"}, "values": {"plasma_frequency_eV": 5.01, "rms_fermi_velocity_1e5_m_per_s": 6.24, "resistivity_times_mean_free_path_1e-16_ohm_m2": 13.3, "lowest_plasma_frequency_eV": 4.52, "highest_plasma_frequency_eV": 5.46, "resistivity_times_mean_free_path_along_best_axis_1e-16_ohm_m2": 11.6, "resistivity_times_mean_free_path_along_worst_axis_1e-16_ohm_m2": 15.5}, "ground_state": {"method": "r²SCAN", "program": "dft", "energy_above_hull_meV_per_atom": 36, "magnetic_order": "none"}, "notes_on_the_results": {"notes": ["The plasma frequency is 5.46 eV along c, 5.01 along b and 4.52 along a, with a root mean square of 5.01. On their own k-mesh, these sums have 0.62 states per eV and atom at the Fermi level.", "The resistivity times λ is 11.6 × 10⁻¹⁶ Ω m² along c, 13.4 along b and 15.5 along a, with a harmonic mean of 13.3."]}, "run_times": {"this_property": ["r²SCAN single point with band energies, 13 runs (12 atoms, 144 k-points): from 12 s (bands at 60 k-points) to 1.7 min (bands at 2,169 k-points) on 16 vCPUs (AMD EPYC), summing to 8.7 min.", "BoltzTraP2, band interpolation and Boltzmann transport, 5 runs (12 atoms, 10 bands): from 5 s (60 irreducible k-points) to 35 s (2,169 irreducible k-points) on 4 vCPUs (AMD EPYC), summing to 64 s.", "BoltzTraP2, band interpolation and Boltzmann transport (12 atoms, 10 bands, 5,941 irreducible k-points): 1.8 min on 32 vCPUs (AMD EPYC).", "Together these used 3.3 vCPU-hours."]}}